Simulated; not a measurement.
{"property": "core-level binding energies and their shifts (XPS)", "surface": "bare Si(100), with buckled dimers (p(2×2))", "species": "TaF5 (tantalum pentafluoride), adsorbed whole. Its Ta is bonded to 1 Si of the surface; 1 of its F is bonded to 1 Si of the surface.", "structure_from": "r²SCAN+rVV10 in our DFT code relaxed it, after a search with a learned potential. It's the lowest structure found in which the adsorbate stays whole, and its reactions, which may lead lower, weren't searched for. In that functional it lies at -1.80 eV from the clean slab and the free adsorbate.", "series": ["Core levels after adsorption of compounds of Ta on bare Si(100), with buckled dimers (p(2×2)), changing the ligands", "Core levels after adsorption of TaF5 on Si(100), changing how the surface is ended"], "slab": "The slab was cut from the bulk crystal, with 7 atomic layers and an H-capped back. The lowest 2 layers and their H are held. Here its cell has 56 Si, 16 H, Ta and 5 F in all, on 1.18 nm², which makes 0.85 of the added species per nm². The p(2×2) buckling stands in for the real face's closely related c(4×2).", "definition": "A binding energy is the energy that takes one electron out of that atom's core shell, with the other electrons relaxed and the nuclei held, as in the main line of an X-ray photoelectron spectrum (XPS). It counts from the clean face's vacuum level, with the substrate's own lines held where they are on the clean face, as spectra are aligned in practice. A measured spectrum counts from the sample's Fermi level, and so lies several eV lower, so it's the distances between the lines here, the substrate's included, that compare with one. A shift is this line less the other, so that a positive one is a higher binding energy. Its initial-state part is the change in the depth of the shell's Kohn–Sham level without a hole, and its final-state part is the rest, which is negative where the hole is better screened. Satellites, multiplets and vibrations are left out.", "method": "Plane-wave PAW DFT in VASP 6.6.1, in r²SCAN, HSE06 and PBEsol, all on that one structure, with a cutoff of 450 eV, real-space projectors, Gaussian smearing of 0.05 eV, a shifted 2×2 mesh, and the Coulomb kernel cut off across the vacuum. The PAW files are Si_GW, H, Ta_pv and F. Each energy is the difference of two self-consistent total energies, with and without the hole (ΔSCF). The hole is spherical and has no spin, and the rest of the core is frozen. The runs have no spin. The electron leaves the slab. Our own classical correction turns the thin slab, with a hole in every cell, into a thick solid with one hole. It treats the hole as a charge in a layered dielectric (after Komsa and Pasquarello, Phys. Rev. Lett. 110, 095505, 2013), whose permittivity is the slab's own answer to a field in r²SCAN. With a hole the bands' fillings are held, with few or no empty bands, so VASP's warnings of too few bands and of their order are expected. The energy is minimised until a step gains under 3 meV, or for at most 16 steps (twice, if those still gain over 30), in PBEsol from the ground state's orbitals, and then in each other functional from the last one's. That aims at the state which grows out of the ground state, though where the hole pulls an empty level down, electrons can drift into it. HSE06 took one point of that mesh, plus r²SCAN's change from there to the whole mesh. Charges are Bader's, from critic2, and count the hole's own. They're only a rough guide to a shift, since a hole makes its atom's basin swell, and the border between two atoms of one element moves easily. So a species' gain of Bader electrons overstates what the hole draws from the slab, most of all where its atom is bonded to the surface. A bond here is a distance within about 0.4 Å of the sum of two covalent radii.", "scale": "The calculation gives only differences, so each functional is made to match one measured line of each element, which no shift depends on: Ta 4f7/2 at 21.6 eV from the Fermi level in tantalum (as given by the X-Ray Data Booklet), with HSE06 made to match r²SCAN on TaCl5 gas instead; F 1s at 694.31 eV in HF gas (as given by Beach, 1985); Si 2p3/2 at 107.1 eV in SiH4 gas (our estimate from the 107.3 eV that Ozaki et al., 2016 give for Si 2p, which we take for the doublet's centre). ", "known_errors": "Our lab check was on bare and ended faces of Si, Ge, diamond and SiC, small organic molecules on Si and Ge, and bare III–V faces. r²SCAN missed 31 measured shifts between two lines of one element in one sample by 0.12 eV on average, or 25% of their mean size (HSE06 by 0.12 eV and PBEsol by 0.14 eV), and by 0.6 at most, and had the right sign in 24 of the 25 of 0.2 eV or more. It missed 6 distances between lines of unlike elements by 0.17 eV on average, or 0.06% (HSE06 by 0.16 eV and PBEsol by 0.24 eV), and by 0.3 at most. In a change of those from one species or surface to another it missed by 0.23 eV, or 25% of the changes' mean size. That met our own marks. It had no case like this one, with such a species on this sort of substrate, so these values' errors may be larger. A transition metal's own line in a compound is less sure: r²SCAN missed 6 measured shifts of Ti, Cr, Fe and Co between gases by 0.45 eV on average, or 18% (HSE06 by 0.30 eV). The scale of Ta is set in a metallic crystal, and carries over to other materials less well. On such scales r²SCAN's binding energies of gases were off from measurements by -0.1 to +0.1 eV for Sn, -1.2 to -0.3 eV for Ti, -1.1 to -0.3 eV for Cr, +0.3 to +0.4 eV for Fe and +0.2 to +0.9 eV for Co (at most 0.3%), and no other element was tested. A distance between such a line and another element's has that error too, and shifts between like compounds should be surer. On the molecules by which we chose the PAW files, r²SCAN's shifts differed on average from those of all-electron PySCF, whose whole core relaxes, by 0.19 eV for Ta (6%; 3 molecules; 0.07 eV in the final-state part alone), 0.03 eV for F (3%; 8 molecules; 0.01 eV in the final-state part alone) and 0.18 eV for Si (7%; 6 molecules; 0.11 eV in the final-state part alone). In tests on a few insulators and semiconductors, a line moved by 0.03 eV on average and 0.16 at most with the holes twice as far apart, at the same coverage (21 holes, in PBEsol); by 0.03 eV on average and 0.10 at most with a thicker slab (9 holes, in PBEsol); by 0.01 eV on average and 0.08 at most with a finer k-mesh (15 holes, in PBEsol); by 0.03 eV on average and 0.13 at most with a cutoff of 600 eV and exact projectors (9 holes, in r²SCAN). No shift of a surface species from a free molecule was checked against measurements, and such a one also has the error of the face's vacuum level. The lines are for this coverage, and include the field of the species in the other cells. In three PBEsol tests outside metals, a quarter of the coverage moved a line by 0.14 to 0.37 eV, or 14 to 27% of the species' change to the vacuum level. A line also depends on its structure: bonds 0.02 Å shorter moved one molecule's Hf 4f by 0.22 eV.", "doubts_on_the_structure": ["It counts as whole, but has 1 Ta–F bond stretched by over 18%, and so has gone part of the way to a reaction."], "substrate": {"about": "Its own lines are of a hole on one atom near the clean slab's middle, which is only 4 Å under its outermost atoms, moved by their initial-state shifts to the mean of that element's atoms there.", "binding_energy_eV": {"Si 2p3/2": {"r²SCAN": 104.24, "HSE06": 104.29, "PBEsol": 104.34}}, "standard_deviation_of_those_atoms'_levels_in_r²SCAN_eV": {"Si": 0.17}, "electronic_permittivity_in_the_slab's_middle_in_r²SCAN": 12.6, "change_of_the_vacuum_level_from_the_clean_face's_in_r²SCAN_eV": 0.13}, "lines": [{"line": "Ta 4f7/2", "atom": "Ta1", "which_is": "Ta in TaF5, bonded to 5 F, and to Si of the surface", "atoms_like_it_with_itself": 1, "bond_lengths_ang": {"F": [1.83, 1.86, 1.88, 1.88, 2.33], "surface Si": [2.7]}, "height_over_the_clean_face's_outermost_heavy_atom_ang": 2.4, "doubt": "Its energy was slow to settle, probably as electrons drifted into a level that the hole pulls down. So every functional's value may include some or all of that transfer, and a measured line may be split, or lie higher. ", "binding_energy_eV": {"r²SCAN": 32.14, "HSE06": 32.18, "PBEsol": 31.65}, "shifts": [{"from": "free TaF5's Ta bonded to 5 F", "eV": {"r²SCAN": -3.84, "HSE06": -3.96, "PBEsol": -3.68}, "initial-state_part_in_r²SCAN_eV": -0.5, "final-state_part_in_r²SCAN_eV": -3.34}], "in_r²SCAN": {"bader_charge_without_and_with_the_hole_e": [2.81, 2.5], "species'_gain_of_bader_electrons_with_the_hole": 0.82, "correction_for_the_hole's_images_already_included_eV": 2.53}}, {"line": "F 1s", "atom": "F2", "which_is": "F in TaF5, bonded to Ta, and to Si of the surface", "atoms_like_it_with_itself": 1, "bond_lengths_ang": {"Ta": [2.33], "surface Si": [1.71]}, "height_over_the_clean_face's_outermost_heavy_atom_ang": 1.3, "binding_energy_eV": {"r²SCAN": 691.29, "HSE06": 691.18, "PBEsol": 691.17}, "shifts": [{"from": "free TaF5's F bonded to Ta (the mean of 5 such atoms, at 693.10 eV in r²SCAN, which lie from 692.56 to 693.46)", "eV": {"r²SCAN": -1.81, "HSE06": -1.94, "PBEsol": -1.91}, "initial-state_part_in_r²SCAN_eV": 0.35, "final-state_part_in_r²SCAN_eV": -2.16}], "in_r²SCAN": {"bader_charge_without_and_with_the_hole_e": [-0.86, -0.09], "species'_gain_of_bader_electrons_with_the_hole": 0.21, "correction_for_the_hole's_images_already_included_eV": 2.57}}, {"line": "F 1s", "atom": "F3", "which_is": "F in TaF5, bonded to Ta", "atoms_like_it_with_itself": 3, "bond_lengths_ang": {"Ta": [1.88]}, "height_over_the_clean_face's_outermost_heavy_atom_ang": 2.1, "doubt": "Its energy was slow to settle, probably as electrons drifted into a level that the hole pulls down. So every functional's value may include some or all of that transfer, and a measured line may be split, or lie higher. ", "binding_energy_eV": {"r²SCAN": 690.57, "HSE06": 690.52, "PBEsol": 690.53}, "shifts": [{"from": "free TaF5's F bonded to Ta (the mean of 5 such atoms, at 693.10 eV in r²SCAN, which lie from 692.56 to 693.46)", "eV": {"r²SCAN": -2.53, "HSE06": -2.6, "PBEsol": -2.55}, "initial-state_part_in_r²SCAN_eV": -0.35, "final-state_part_in_r²SCAN_eV": -2.18}], "in_r²SCAN": {"bader_charge_without_and_with_the_hole_e": [-0.66, 0.03], "species'_gain_of_bader_electrons_with_the_hole": 0.32, "correction_for_the_hole's_images_already_included_eV": 2.77}}, {"line": "F 1s", "atom": "F4", "which_is": "F in TaF5, bonded to Ta", "atoms_like_it_with_itself": 1, "bond_lengths_ang": {"Ta": [1.83]}, "height_over_the_clean_face's_outermost_heavy_atom_ang": 3.2, "doubt": "Its energy was slow to settle, probably as electrons drifted into a level that the hole pulls down. So every functional's value may include some or all of that transfer, and a measured line may be split, or lie higher. ", "binding_energy_eV": {"r²SCAN": 691.5, "HSE06": 691.51, "PBEsol": 691.43}, "shifts": [{"from": "free TaF5's F bonded to Ta (the mean of 5 such atoms, at 693.10 eV in r²SCAN, which lie from 692.56 to 693.46)", "eV": {"r²SCAN": -1.6, "HSE06": -1.6, "PBEsol": -1.65}, "initial-state_part_in_r²SCAN_eV": 0.44, "final-state_part_in_r²SCAN_eV": -2.04}], "in_r²SCAN": {"bader_charge_without_and_with_the_hole_e": [-0.6, 0.07], "species'_gain_of_bader_electrons_with_the_hole": 0.44, "correction_for_the_hole's_images_already_included_eV": 2.93}}, {"line": "Si 2p3/2", "atom": "Si5", "which_is": "surface Si bonded to 3 Si, and to F of the species", "atoms_like_it_with_itself": 1, "bond_lengths_ang": {"Si": [2.35, 2.35, 2.37], "species F": [1.71]}, "height_over_the_clean_face's_outermost_heavy_atom_ang": -0.4, "binding_energy_eV": {"r²SCAN": 105.35, "HSE06": 105.42, "PBEsol": 105.34}, "shifts": [{"from": "the substrate's own line", "eV": {"r²SCAN": 1.1, "HSE06": 1.13, "PBEsol": 1.0}, "initial-state_part_in_r²SCAN_eV": 0.86, "final-state_part_in_r²SCAN_eV": 0.24}], "in_r²SCAN": {"bader_charge_without_and_with_the_hole_e": [0.45, -0.41], "correction_for_the_hole's_images_already_included_eV": 2.35}}, {"line": "Si 2p3/2", "atom": "Si6", "which_is": "surface Si bonded to 3 Si, and to Ta of the species", "atoms_like_it_with_itself": 1, "bond_lengths_ang": {"Si": [2.34, 2.34, 2.37], "species Ta": [2.7]}, "height_over_the_clean_face's_outermost_heavy_atom_ang": -0.3, "binding_energy_eV": {"r²SCAN": 103.99, "HSE06": 104.08, "PBEsol": 104.12}, "shifts": [{"from": "the substrate's own line", "eV": {"r²SCAN": -0.26, "HSE06": -0.21, "PBEsol": -0.22}, "initial-state_part_in_r²SCAN_eV": -0.32, "final-state_part_in_r²SCAN_eV": 0.06}], "in_r²SCAN": {"bader_charge_without_and_with_the_hole_e": [-0.08, -1.36], "correction_for_the_hole's_images_already_included_eV": 2.41}}], "agreement_of_the_functionals": {"shifts_whose_sign_they_agree_on": 6, "shifts_whose_sign_they_disagree_on": 0, "their_mean_span": "0.12 eV, or 6% of the shifts' mean size"}, "clean_face's_top_atoms'_binding_energies_in_r²SCAN_eV": ["Si bonded to 3 Si, 0.0 Å deep: 103.74", "Si bonded to 4 Si, 1.5 Å deep: 104.27", "Si bonded to 3 Si, 0.7 Å deep: 104.46"], "structure": {"about": "In Å, with z along the outward normal. The atoms with lines are numbered, and the rest of the species and the slab's nearest atoms follow.", "cell_ang": [[10.872, 0.0, 0.0], [0.0, 10.872, 0.0], [0.0, 0.0, 23.0]], "atoms": ["Ta1 0.00 0.00 0.00", "F2 -1.44 1.44 -1.12", "F3 -1.35 -1.27 -0.29", "F4 1.15 -1.15 0.84", "Si5 -1.30 1.30 -2.82", "Si6 0.38 -0.38 -2.65", "F 1.27 1.35 -0.29", "F -0.95 0.95 1.29", "Si -0.55 -2.15 -3.88", "Si 2.15 0.55 -3.88", "Si -0.35 3.20 -3.83", "Si -3.20 0.35 -3.83", "Si -1.87 -0.85 -5.37", "Si 0.85 1.87 -5.37", "Si -2.61 -2.88 -3.07", "Si 2.88 2.61 -3.07", "Si 1.28 4.16 -2.37", "Si -4.15 -1.28 -2.37"]}, "run_times": ["the ground state of a slab in VASP, in PBEsol and then r²SCAN, with its answer to a field (78 atoms): 460 s on 16 vCPUs (Intel Xeon).", "the ground state of a slab in VASP, in PBEsol and then r²SCAN and then HSE06 (78 atoms): 753 s on 16 vCPUs (AMD EPYC).", "a core hole of a slab in VASP, in PBEsol and then r²SCAN, 6 runs (78 atoms): 197 to 331 s each on 16 vCPUs (AMD EPYC, Intel Xeon).", "a core hole of a slab in VASP, in PBEsol and then r²SCAN and then HSE06, 6 runs (78 atoms): 352 to 611 s each on 16 vCPUs (AMD EPYC, Intel Xeon)."]}